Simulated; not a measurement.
{"material": "amorphous Si₆₉B₃₁ oxide", "nominal_atomic_percent": {"B": 10.9, "O": 64.85, "Si": 24.25}, "how_its_cells_were_made": "The learned potential PET-MAD-S 1.6 cooled 6 melts of about 99 atoms (starting temperature 4400 to 4500 K) at 120 K/ps, with its pressure corrected to DFT's, to 45% of their starting temperature, and then to 300 K in a few ps. VASP, in r²SCAN+rVV10 without spin, then relaxed each glass's atoms and volume at 0 K. Springs kept the hot anions from pairing. So fast a quench leaves more disorder than a real glass has, and the composition may really crystallise or unmix.", "caution": "Some of these results are doubtful; see the notes after them.", "cells": 6, "density": {"method": "The volume that VASP's r²SCAN+rVV10 gave after the learned potential's quench.", "known_error": "It was 4% from the measured density (root mean square) in 45 oxide glasses and dense films.", "g_per_cm3": 2.14}, "thermal_conductivity": {"method": "Calculated by the harmonic theory of Allen and Feldman, in r²SCAN+rVV10 without spin, by our plane-wave PAW DFT code. That relaxed each cell's atoms again at its volume, to 0.003 eV/Å, and found its force constants by perturbation theory, at 500 eV and Γ. They were interpolated to 4×4×4 wavevectors, with the long-ranged forces of the Born charges. A mode's diffusivity sums its couplings to the others by the heat flux, and we gave that sum's delta function a Gaussian's standard deviation of 1.6 to 1.7 meV, which is four spacings of the lower half of the modes. The modes have Bose–Einstein statistics, and the structure is frozen at every temperature. Anharmonicity, the long free paths of sound waves, any electrons' heat and a film's interfaces are left out.", "known_error": "It usually reads low, and it failed its check on films. For about 55 bulk oxide glasses at room temperature, it gave a median 0.8 of the measured value, and 0.65 to 1.1 for eight in ten. About a quarter of those were measured as diffusivities, which we multiplied by our own heat capacities. For 19 oxide and nitride films the median was 0.8 too, but that range was 0.5 to 1.6, and it predicted the changes between one laboratory's films no better than assuming none. In–Zn and In–Ga–Zn oxides read 0.45 to 0.75, and no oxide of Hf or Zr could be checked. Other temperatures are nearly unchecked, and the cold values can be much lower still, as Si₃N₄'s was at 100 K.", "numerical_tests": "In tests on three to fourteen oxide cells each, other k-points, a higher cutoff or HSE06 moved the value at 300 K by under 2%. Twice the atoms moved Al₂O₃'s by 2%, and SiO₂'s by −1 ± 8%. VASP's force constants, with our own sum, agreed within 3% in two cells.", "at_300_k_w_per_m_k": 0.817, "its_standard_error_over_the_cells": 0.02, "by_cell_at_300_k_w_per_m_k": {"1": 0.807, "2": 0.743, "3": 0.873, "4": 0.75, "5": 0.862, "6": 0.866}, "thermal_diffusivity_at_300_k_mm2_per_s": 0.498, "by_temperature_w_per_m_k": {"100 K": 0.404, "150 K": 0.56, "200 K": 0.672, "250 K": 0.754, "300 K": 0.817, "400 K": 0.906, "500 K": 0.964, "600 K": 1.0}}, "minimum_thermal_conductivity": {"method": "Cahill and Pohl's formula, for comparison, with the speeds of sound from Voigt's averages of VASP's r²SCAN+rVV10 elastic constants. For those a learned potential proposed how the ions follow a strain.", "known_error": "For about 75 oxides and nitrides, the value at 300 K was a median 1.0 times the measured one, and 0.7 to 1.6 for eight in ten. Such cells' Young's moduli average about a fifth under the measured ones, so the speeds are probably a tenth low.", "longitudinal_and_transverse_speeds_km_per_s": [5.35, 3.22], "at_300_k_w_per_m_k": 0.99, "at_high_temperature_w_per_m_k": 1.1}, "thermodynamics": {"method": "Our harmonic sums over the same r²SCAN+rVV10 modes of our DFT code, at constant volume.", "known_error": "They weren't checked against measurements. They leave out anharmonicity, expansion, the glass transition and the configurational entropy.", "heat_capacity_j_per_g_k": {"100 K": 0.277, "150 K": 0.427, "200 K": 0.557, "250 K": 0.669, "300 K": 0.765, "400 K": 0.917, "500 K": 1.03, "600 K": 1.1}, "vibrational_entropy_at_300_k_j_per_k_and_mole_of_atoms": 13.7, "zero_point_energy_mev_per_atom": 112.0}, "vibrations": {"method": "Our sums over the same harmonic r²SCAN+rVV10 modes and Allen–Feldman diffusivities of our DFT code, with the cells pooled. A participation ratio is 1 where all atoms share a mode's energy equally.", "known_error": "They weren't checked against measurements. In four cells of various glasses, VASP's wavenumbers agreed within about 5 cm⁻¹ (root mean square). So small a cell describes the lowest band poorly, and overstates a localised mode's participation ratio.", "columns": ["per cent of the modes", "their mean diffusivity in mm²/s", "per cent of the conductivity at 300 K", "their mean participation ratio at Γ", "per cent of the infrared intensity at Γ, by the Born charges of every cell"], "by_wavenumber_per_cm": {"0 to 100": [6.6, 0.821, 19.2, 0.45, 0.0], "100 to 200": [10.9, 0.705, 26.3, 0.47, 0.1], "200 to 300": [10.2, 0.582, 18.8, 0.45, 0.4], "300 to 400": [11.5, 0.472, 15.4, 0.46, 2.4], "400 to 500": [10.7, 0.326, 8.7, 0.43, 7.7], "500 to 600": [5.7, 0.25, 2.9, 0.37, 2.7], "600 to 700": [6.8, 0.286, 3.3, 0.27, 3.0], "700 to 800": [5.8, 0.333, 2.6, 0.31, 2.8], "800 to 900": [5.2, 0.142, 0.8, 0.21, 4.1], "900 to 1000": [4.9, 0.088, 0.4, 0.14, 9.8], "1000 to 1100": [6.3, 0.152, 0.6, 0.15, 25.6], "1100 to 1200": [6.9, 0.225, 0.7, 0.2, 14.3], "1200 to 1300": [1.8, 0.139, 0.1, 0.09, 4.9], "1300 to 1400": [3.6, 0.202, 0.2, 0.1, 13.6], "1400 to 1500": [2.9, 0.266, 0.1, 0.1, 8.2], "2000 to 2100": [0.1, 0.011, 0.0, 0.02, 0.2]}}, "dielectric_response": {"method": "Perturbation theory in r²SCAN+rVV10 by our DFT code, on a shifted 2×2×2 mesh, with the ions' part from the harmonic modes at Γ. One soft mode can dominate that part in a cell, so these are medians over every cell.", "known_error": "These weren't themselves checked against measurements. In 356 oxide cells both constants were a median 2% above those of a method in VASP, whose static constant erred by about 25% against measured oxides. That one was 1.6 to 1.8 times too high for five of nine films with much La or Zr, and only 0.4 to 0.6 of the four highest measured constants, those of Nb₂O₅, SrTa₂O₆, LaLuO₃ and a bismuth borate.", "electronic_dielectric_constant": 2.15, "static_dielectric_constant": 3.66, "mean_born_charges_e": {"B": 2.19, "O": -1.58, "Si": 3.24}}, "notes_on_the_results": {"caution": ["In these cells, as last relaxed in r²SCAN+rVV10 by our DFT code, boron has only two neighbours within 2 Å at 1 of 64 sites. The learned potential's fast quench often leaves such atoms, which a real glass needn't have. In r²SCAN+rVV10, cells with them typically have a harmonic mode at 1,800 to 2,100 cm⁻¹, which cells without them lack."]}, "run_times": ["r²SCAN+rVV10 relaxation, perturbation theory with a field and Allen–Feldman sums in our DFT code, 6 runs (97 to 102 atoms): 361 to 488 s each on 16 vCPUs (AMD EPYC)."]}